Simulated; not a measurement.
{"property": "formation energy and charge levels of a defect in a 2D semiconductor or insulator", "host": "monolayer WS₂ (2H)", "formula": "WS2", "defect": "Lu on a site of W", "symbol": "Lu_W", "series": ["Atoms on a site of W, in monolayer WS₂, with what is put in changing", "Monolayers with Lu on the site of a cation, with the host changing"], "method": "Plane-wave PAW DFT in our DFT code, on a free-standing monolayer that repeats only in its plane, with no symmetry and no vibrations. r²SCAN+rVV10 made 61 rough relaxations in a cell of 48 sites at one k-point, from different sites, remade bonds, random moves and net spins, and from the lowest neutral shapes among 120 relaxations in the learned potential PET-MAD and in another. r²SCAN+rVV10 relaxed the lowest few at each charge in the main cell of 108 sites at Γ, and HSE06, which has no dispersion here, relaxed the lowest few of those, and each charge's shape at the next. r²SCAN+rVV10 also tried HSE06's lowest. rev-vdW-DF2 relaxed only r²SCAN+rVV10's lowest, or failing that HSE06's. Each of these three functionals has its own lattice, which is held. Forces were brought under 0.025 eV/Å. The charges from −2 to +2 were tried. The screened hybrid is a single point on HSE06's structure. It is r²SCAN with a share of exact exchange that follows the sheet's calculated screening, from 7% at short range to 100% at long range. Spin–orbit coupling is only in the values that name it, which are single points with any moment along the normal. Each listed charge's lowest state in the main cell was tested by our DFT code's search for lower electronic states. A charged cell is corrected to a lone defect by our own form of the dielectric-slab correction (after Komsa and others, Phys. Rev. X 4, 031044), with r²SCAN+rVV10's static polarisabilities and the far atoms' potentials.", "lab_check_and_known_error": "This kind missed its lab check for levels, sites and ionisation energies, and passed it for the type of doping. The levels were measured by tunnelling in Mo and W dichalcogenides on substrates, while these sheets are free, and are themselves uncertain by 0.1 to 0.35 eV. With spin–orbit shifts added, HSE06's one-electron levels missed 21 measured depths by 0.30 eV on average (14% of the gap, against a mark of 10%), mostly by being shallower, and ordered 87% of clearly different pairs rightly. Its charge transition levels missed 12 by 0.29 eV (15%), the screened hybrid's by 0.27 (14%), and both ordered only 55% rightly. HSE06 had the measured type of doping in 24 of 26 cases, and the site, shape or spin in 10 of 14, some of them measured on thicker crystals, and two hosts' ionisation energies missed by 3% on average. Before doubtful measurements were set aside those were 25 of 29, 10 of 15 and, for three hosts, 6%. No formation energy was checked against a measurement. In r²SCAN+rVV10, and mostly in Mo and W dichalcogenides, a cell about twice as large moved formation energies and levels by 0.02 eV on average (under 1% of the mean energy or gap), though a shallow carrier's can move by 0.2. In that functional VASP repeated 49 formation energies to 0.02 eV on average (0.7% of their mean size), and 99 levels to under 0.01 eV (0.3% of the gap). In 59 cases from across this kind, a search with three times the starts found an HSE06 state that was over 0.1 eV lower (4% of a typical gap) at 10 of 195 charges, by up to 0.85 eV, though at none in a Mo or W dichalcogenide.", "definitions": "A defect counts as named while its guests stay near their sites and no other atom leaves its own by most of a bond. Other defects of the same atoms, such as swaps, weren't searched in full. Charge transition levels are thermodynamic, between the lowest shapes and spins found at each charge, and include the weakly screened energy of charging a sheet in vacuum. Of the band gaps, only the screened hybrid's and G₀W₀'s have that energy too, so a level just beyond another method's edge (a negative depth) can be inside a free sheet's gap. The screened hybrid's depths can be a few tenths of an eV too large, as its gap is mostly wider than G₀W₀'s and lacks spin–orbit coupling. A substrate or a dielectric would narrow the gap, and make donors and acceptors shallower. A carrier spreads over the cell if its mean weight on the outer half of the atoms is over 60% of that on all. A charge that is only such a carrier isn't counted, and a method that doesn't hold a charge has no value for its levels. A defect that is positive at mid-gap acts as a donor, and one that is negative as an acceptor, while a neutral one may still be a deep trap. There two charges are given where a level lies within 0.1 eV, and a neutral defect's spread carrier counts as given up. The screening length is 2π times the in-plane polarisability. One-electron levels are Kohn–Sham eigenvalues above that method's valence band, aligned by the far atoms with no charge correction. They're among the ten bands on either side of the last filled one, less those that spread over the cell. Without spin or spin–orbit coupling each holds two electrons. HSE06's solid reservoirs have r²SCAN+rVV10's cells, which are scaled to its own minimum unless they hold layers, chains or molecules. In a limit that is rich in one of the host's elements, the monolayer sets the other's, and no further compound is considered. A method in which the monolayer is unstable against its elements has no such limits. Heights count from the bent sheet, and nearest atoms are in Å from the defect's middle, with z along the normal. Moments are Hirshfeld's. A small v is a vacancy.", "notes": ["Lu_W(+1) is counted, in r²SCAN+rVV10 and the runs that start from it, with a net spin of 2 μB (but nearer 0 with spin–orbit coupling, where it's free).", "Lu_W(+1) has another spin within 0.05 eV in HSE06, so its spin is undecided.", "Lu_W(+1) has opposed moments in HSE06, which favours them, so it may be a broken-symmetry stand-in for the true spin state. Its largest moment is 0.3 μB there, and 0.2 in r²SCAN+rVV10.", "Lu_W(-1) has opposed moments in HSE06, which favours them, so it may be a broken-symmetry stand-in for the true spin state. Its largest moment is 0.2 μB there, and 0.0 in r²SCAN+rVV10.", "In r²SCAN+rVV10 the level to the charge +2 lies well inside the valence band, and isn't listed.", "The charge -3 wasn't tried, and may be stable too."], "host_values": {"lattice_constants_Å": {"HSE06": [3.159], "r²SCAN+rVV10": [3.17], "rev-vdW-DF2": [3.173]}, "bonds_in_HSE06_Å": {"W–S": [2.4]}, "band_gap_eV": {"HSE06": 2.36, "screened hybrid": 2.93, "r²SCAN+rVV10": 1.97, "rev-vdW-DF2": 1.86, "r²SCAN+rVV10 with spin–orbit coupling": 1.71, "G₀W₀ from r²SCAN, on HSE06's structure": 2.7}, "valence_band_from_the_vacuum_eV": {"HSE06": -6.11, "screened hybrid": -6.43, "r²SCAN+rVV10": -5.95, "rev-vdW-DF2": -5.93, "r²SCAN+rVV10 with spin–orbit coupling": -5.72}, "static_screening_length_in_r²SCAN+rVV10_Å": 37.7, "formation_energy_eV_per_formula_unit": {"HSE06": -2.74, "r²SCAN+rVV10": -2.55, "rev-vdW-DF2": -2.49}}, "formation_energy_when_neutral_eV": {"from hcp Lu and bcc W": {"HSE06": 0.96, "r²SCAN+rVV10": 0.38, "rev-vdW-DF2": 0.67}, "on the two limits": "They are lower bounds, since a guest's own compounds with the host's elements may form first, which can raise them by several eV.", "W-rich, with Lu from hcp Lu": {"HSE06": 0.96, "r²SCAN+rVV10": 0.38, "rev-vdW-DF2": 0.67}, "S-rich, with Lu from hcp Lu": {"HSE06": -1.78, "r²SCAN+rVV10": -2.17, "rev-vdW-DF2": -1.82}}, "charge_with_the_Fermi_level_at_mid_gap": {"HSE06": "-1", "screened hybrid": "-1", "r²SCAN+rVV10": "-1", "rev-vdW-DF2": "-1"}, "charges_stable_within_the_gap": {"HSE06": [0, -1, -2], "screened hybrid": [1, 0, -1, -2]}, "charge_transition_levels": [{"transition": "(+1/0)", "caution": "Some of these results are doubtful; see the notes after them.", "from_the_vacuum_eV": {"HSE06": -6.15, "screened hybrid": -6.16, "r²SCAN+rVV10": -6.09, "rev-vdW-DF2": -6.09, "r²SCAN+rVV10 with spin–orbit coupling": -5.92}, "above_the_valence_band_eV": {"HSE06": -0.04, "screened hybrid": 0.27, "r²SCAN+rVV10": -0.13, "rev-vdW-DF2": -0.16, "r²SCAN+rVV10 with spin–orbit coupling": -0.2}, "below_the_conduction_band_eV": {"HSE06": 2.4, "screened hybrid": 2.66, "r²SCAN+rVV10": 2.11, "rev-vdW-DF2": 2.03, "r²SCAN+rVV10 with spin–orbit coupling": 1.91}, "notes_on_the_results": {"caution": ["At the charge +1, r²SCAN+rVV10 has another shape or spin than HSE06, and rev-vdW-DF2 starts from that."]}}, {"transition": "(0/-1)", "from_the_vacuum_eV": {"HSE06": -5.12, "screened hybrid": -5.15, "r²SCAN+rVV10": -5.16, "rev-vdW-DF2": -5.25, "r²SCAN+rVV10 with spin–orbit coupling": -5.09}, "above_the_valence_band_eV": {"HSE06": 0.99, "screened hybrid": 1.28, "r²SCAN+rVV10": 0.79, "rev-vdW-DF2": 0.68, "r²SCAN+rVV10 with spin–orbit coupling": 0.63}, "below_the_conduction_band_eV": {"HSE06": 1.37, "screened hybrid": 1.65, "r²SCAN+rVV10": 1.19, "rev-vdW-DF2": 1.18, "r²SCAN+rVV10 with spin–orbit coupling": 1.08}}, {"transition": "(-1/-2)", "from_the_vacuum_eV": {"HSE06": -4.02, "screened hybrid": -4.05, "r²SCAN+rVV10": -4.01, "rev-vdW-DF2": -4.04, "r²SCAN+rVV10 with spin–orbit coupling": -4.0}, "above_the_valence_band_eV": {"HSE06": 2.09, "screened hybrid": 2.38, "r²SCAN+rVV10": 1.95, "rev-vdW-DF2": 1.89, "r²SCAN+rVV10 with spin–orbit coupling": 1.73}, "below_the_conduction_band_eV": {"HSE06": 0.27, "screened hybrid": 0.54, "r²SCAN+rVV10": 0.03, "rev-vdW-DF2": -0.02, "r²SCAN+rVV10 with spin–orbit coupling": -0.02}}], "agreement_of_the_methods": "HSE06, r²SCAN+rVV10 and rev-vdW-DF2 agree on the sign of the formation energy from the elements, and span 0.58 eV, or 60% of the largest. HSE06, screened hybrid, r²SCAN+rVV10 and rev-vdW-DF2 agree on its charge at mid-gap. From the vacuum, the 4 functionals' (+1/0) levels span 0.07 eV, or 3% of HSE06's gap. From the vacuum, the 4 functionals' (0/-1) levels span 0.13 eV, or 6% of HSE06's gap. From the vacuum, the 4 functionals' (-1/-2) levels span 0.04 eV, or 2% of HSE06's gap.", "states": [{"charge": 1, "method": "HSE06", "net_spin_μB": 0, "structure": "One Lu lies on a site of W, with 6 S at 2.56 (×2) and 2.58 (×4) Å and 6 W at 3.25 (×2), 3.28 (×2) and 3.31 (×2) Å.", "largest_moments_μB": ["W -0.27", "W 0.27", "W -0.22", "W 0.22"], "Bader_charges_e": ["Lu +1.78"], "one_electron_levels_in_the_gap_eV": {"HSE06": ["0.54: up, empty, 60% on W, 34% on S, 6% on Lu", "0.94: up, empty, 53% on W, 39% on S, 8% on Lu", "2.23: up, empty, 74% on W, 25% on S", "0.54: down, empty, 60% on W, 34% on S, 6% on Lu", "0.94: down, empty, 53% on W, 39% on S, 8% on Lu", "2.23: down, empty, 74% on W, 25% on S"], "r²SCAN+rVV10 with spin–orbit coupling": ["0.18 (×2): empty", "0.39 (×2): empty"]}, "charge_correction_eV": 0.74, "nearest_atoms": ["Lu 0.00 0.00 -0.01", "S -1.74 -1.00 1.58", "S -1.74 -1.01 -1.59", "S 0.02 2.04 1.57", "S 1.78 -1.00 1.57", "S 0.02 2.05 -1.58", "S 1.78 -1.00 -1.58", "W -3.25 -0.04 0.00", "W -1.66 -2.80 0.00", "W -1.59 2.87 0.00", "W 1.69 -2.81 0.00", "W 3.31 -0.08 0.00", "W 1.59 2.91 0.00"], "next_states_found": [{"higher_by_eV": {"HSE06": 0.01}, "net_spin_μB": 2, "structure": "One Lu lies on a site of W, with 6 S at 2.58 Å and 6 W at 3.28 Å."}]}, {"charge": 0, "method": "HSE06", "net_spin_μB": 1, "structure": "One Lu lies on a site of W, with 6 S at 2.57 Å and 6 W at 3.27 Å.", "largest_moments_μB": ["W 0.29", "W 0.29", "W 0.27", "W 0.27", "W -0.24", "W -0.24", "Lu 0.08"], "Bader_charges_e": ["Lu +1.76"], "one_electron_levels_in_the_gap_eV": {"HSE06": ["0.17: up, filled, 61% on W, 34% on S, 5% on Lu", "0.97: up, empty, 54% on W, 39% on S, 8% on Lu", "2.25: up, empty, 74% on W, 26% on S", "0.13: down, filled, 64% on W, 33% on S", "0.81: down, empty, 61% on W, 32% on S, 7% on Lu", "1.17: down, empty, 52% on W, 40% on S, 8% on Lu"], "r²SCAN+rVV10 with spin–orbit coupling": ["0.15: filled", "0.30: empty", "0.40: empty", "0.54: empty"]}, "nearest_atoms": ["Lu 0.00 0.00 0.00", "S -1.76 -1.00 1.58", "S -0.01 2.03 1.58", "S -1.76 -1.01 -1.58", "S -0.01 2.03 -1.58", "S 1.75 -1.01 1.59", "S 1.75 -1.01 -1.59", "W -3.27 -0.03 0.00", "W -1.61 2.85 0.00", "W 1.57 2.86 0.00", "W -1.69 -2.79 0.00", "W 1.67 -2.81 0.00", "W 3.27 -0.04 0.00"], "next_states_found": [{"higher_by_eV": {"HSE06": 0.09}, "net_spin_μB": 3, "structure": "One Lu lies on a site of W, with 6 S at 2.57 Å and 6 W at 3.27 Å."}]}, {"charge": -1, "method": "HSE06", "net_spin_μB": 0, "structure": "One Lu lies on a site of W, with 6 S at 2.56 Å and 6 W at 3.24 (×3) and 3.27 (×3) Å.", "largest_moments_μB": ["W 0.23", "W -0.23", "W 0.15", "W -0.14", "W -0.08", "W 0.08"], "Bader_charges_e": ["Lu +1.75"], "one_electron_levels_in_the_gap_eV": {"HSE06": ["0.29: up, filled, 62% on W, 34% on S, 5% on Lu", "0.42: up, filled, 61% on W, 33% on S, 6% on Lu", "1.13: up, empty, 52% on W, 41% on S, 8% on Lu", "0.29: down, filled, 62% on W, 34% on S, 5% on Lu", "0.42: down, filled, 61% on W, 33% on S, 6% on Lu", "1.14: down, empty, 52% on W, 41% on S, 8% on Lu"], "r²SCAN+rVV10 with spin–orbit coupling": ["0.28 (×2): filled", "0.54 (×2): empty"]}, "charge_correction_eV": 0.79, "nearest_atoms": ["Lu 0.00 0.00 0.00", "S -1.75 -1.00 -1.58", "S 1.75 -1.00 1.58", "S 1.75 -1.00 -1.58", "S -1.75 -1.00 1.58", "S 0.00 2.03 1.58", "S 0.00 2.03 -1.58", "W -1.64 -2.79 0.00", "W 1.64 -2.79 0.00", "W -3.25 -0.04 0.00", "W 3.26 -0.04 0.00", "W -1.59 2.85 0.00", "W 1.59 2.85 0.00"], "next_states_found": [{"higher_by_eV": {"HSE06": 0.12}, "net_spin_μB": 2, "structure": "One Lu lies on a site of W, with 6 S at 2.56 (×4) and 2.58 (×2) Å and 6 W at 3.23 (×2), 3.25 (×2) and 3.28 (×2) Å."}]}, {"charge": -2, "method": "HSE06", "net_spin_μB": 1, "structure": "One Lu lies on a site of W, with 6 S at 2.56 Å and 6 W at 3.24 Å.", "largest_moments_μB": ["W 0.10", "W 0.10", "W 0.10", "W 0.10", "W 0.10", "W 0.10", "Lu 0.09"], "Bader_charges_e": ["Lu +1.73"], "one_electron_levels_in_the_gap_eV": {"HSE06": ["0.43 (×2): up, filled, 61% on W, 34% on S, 5% on Lu", "0.79: up, filled, 50% on W, 42% on S, 8% on Lu", "0.65 (×2): down, filled, 60% on W, 34% on S, 7% on Lu", "1.34: down, empty, 50% on W, 42% on S, 7% on Lu"], "r²SCAN+rVV10 with spin–orbit coupling": ["0.11: filled", "0.28: filled", "0.38: filled", "0.51: filled", "0.58: filled", "0.83: empty"]}, "charge_correction_eV": 3.19, "nearest_atoms": ["Lu 0.00 0.00 0.00", "S 0.00 2.01 -1.59", "S 1.74 -1.00 1.60", "S 1.74 -1.00 -1.59", "S -1.74 -1.00 -1.59", "S 0.00 2.01 1.59", "S -1.74 -1.00 1.59", "W 1.65 -2.79 0.00", "W 3.24 -0.03 0.00", "W -1.59 2.82 0.00", "W 1.59 2.82 0.00", "W -3.24 -0.03 0.00", "W -1.65 -2.79 0.00"]}], "run_times": ["r²SCAN+rVV10 single point in our DFT code (48 atoms): 13 s on 4 vCPUs (AMD EPYC).", "r²SCAN+rVV10 rough relaxations of the search, up to eight in turn, in our DFT code, 17 runs (48 atoms): 30 to 910 s each on 4 vCPUs (AMD EPYC 9755).", "relaxations with a learned potential, and not DFT (48 atoms): 3 s on one shared H100.", "relaxations with the learned potential PET-MAD, and not DFT (48 atoms): 88 s on 16 vCPUs (AMD EPYC).", "r²SCAN+rVV10 single point in our DFT code, 6 runs (108 atoms): 21 to 112 s each on 16 vCPUs (AMD EPYC, AMD EPYC 9755, Intel Xeon 6975P-C).", "r²SCAN+rVV10 relaxation in our DFT code, 8 runs (108 atoms): 69 to 235 s each on 16 vCPUs (AMD EPYC 9755, Intel Xeon 6975P-C).", "HSE06 single point in our DFT code (108 atoms): 15 s on one H200.", "HSE06 relaxation in our DFT code, 9 runs (108 atoms): 12 to 32 s each on one H100.", "HSE06 search for a lower electronic state in our DFT code, 5 runs (108 atoms): 32 to 96 s each on one H100.", "r²SCAN+rVV10 search for a lower electronic state in our DFT code, 5 runs (108 atoms): 274 to 1,020 s each on 16 vCPUs (AMD EPYC 9755, Intel Xeon 6975P-C).", "screened hybrid single point in our DFT code (108 atoms): 20 s on one H200.", "screened hybrid single point with a search for a lower electronic state in our DFT code, 4 runs (108 atoms): 75 to 97 s each on one H100.", "rev-vdW-DF2 single point in our DFT code (108 atoms): 19 s on 16 vCPUs (AMD EPYC).", "rev-vdW-DF2 relaxation with a search for a lower electronic state in our DFT code, 4 runs (108 atoms): 70 to 240 s each on 16 vCPUs (AMD EPYC 9755, Intel Xeon 6975P-C).", "r²SCAN+rVV10 spin–orbit single point in our DFT code (108 atoms): 9 s on one H200.", "r²SCAN+rVV10 spin–orbit single point with a search for a lower electronic state in our DFT code, 4 runs (108 atoms): 16 to 41 s each on one H100."]}